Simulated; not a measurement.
{"formula": "Pd4Cu3Bi", "space_group": "P4/mmm", "property": "relaxed structure and formation energy", "method": {"name": "r²SCAN", "program": "dft", "known_error": "On alloys and other crystals with few anions or none in our tests, it missed measured formation enthalpies by 0.05 eV per atom and volumes by 1.5% on average. Its competing phases and elements may have used any of our builds. Put on one zero, their energies agreed within 0.13 meV per atom in nine of ten, but about one magnetic run in fifty ended in another state."}, "notes": ["A learned potential took the relaxation's first steps, and DFT finished it. No distortion of lower symmetry was looked for, except any that an order of spins or orbitals brings, so the crystal may be unstable against one.", "The values with spin–orbit coupling rest on a further run, with no atom moved. All the others leave it out. In our tests on four compounds of Pb, formation energies lay 0.12 eV per atom below measured enthalpies on average without the coupling, and 0.03 below with it.", "The hull is built from a list of measured and predicted phases of these elements, in the same method. Most of those were relaxed by a learned potential and then loosely by DFT, which in a few left the potential's cell as it was.", "In our tests the cohesive energies of 22 transition metals missed by 0.4 eV per atom on average, and a compound carries its elements' errors in proportion.", "Without spin–orbit coupling, which lowers free atoms of Tl, Pb, Bi and Po, the cohesive energy is too high.", "The states at the Fermi level are averaged over about 0.1 eV.", "A label such as Cu1 counts that element's sites, in the structure's order.", "The formation energy is relative to fcc Pd (ferromagnetic in r²SCAN, unlike the real metal; the moments lower that metal by about 10 meV per Pd atom), fcc Cu and rhombohedral Bi.", "Our list of phases has no other structure of this formula, so none was compared."], "structure": {"cell": {"a": 4.089, "c": 7.101}, "sites": [["Pd", "4i", 0, 0.5, 0.2289], ["Cu", "1a", 0, 0, 0], ["Cu", "1b", 0, 0, 0.5], ["Cu", "1c", 0.5, 0.5, 0], ["Bi", "1d", 0.5, 0.5, 0.5]], "relaxed_in": "r²SCAN", "before_relaxation": {"source": "a calculated one from the Alexandria database", "space_group": "P4/mmm", "cell": {"a": 4.136, "c": 7.203}, "sites": [["Pd", "4i", 0, 0.5, 0.2291], ["Cu", "1a", 0, 0, 0], ["Cu", "1b", 0, 0, 0.5], ["Cu", "1c", 0.5, 0.5, 0], ["Bi", "1d", 0.5, 0.5, 0.5]]}}, "values": {"formation_energy_eV_per_atom": -0.14, "energy_above_hull_meV_per_atom": 35, "cohesive_energy_eV_per_atom": 3.94, "band_gap_eV": 0.0, "states_at_fermi_level_per_eV_per_atom": 0.34, "unenhanced_sommerfeld_coefficient_mJ_per_K2_per_mol_of_atoms": 0.81, "density_g_per_cm3": 11.54, "volume_Å3_per_atom": 14.84, "magnetic_order": "none", "formation_energy_with_spin_orbit_eV_per_atom": -0.113, "band_gap_with_spin_orbit_eV": 0.0, "states_at_fermi_level_with_spin_orbit_per_eV_per_atom": 0.35, "dimensions_of_bonding": 3, "is_polar": false, "nearest_neighbours_Å": {"Pd–Cu": 2.61, "Pd–Bi": 2.81}, "neighbours": {"Pd": "6 Cu (4 at 2.61 and 2 at 2.81 Å), 2 Bi at 2.81 Å and 4 Pd at 2.89 Å", "Cu1": "8 Pd at 2.61 Å and 4 Cu at 2.89 Å [distorted cuboctahedron]", "Cu2": "8 Pd at 2.81 Å and 4 Bi at 2.89 Å [cuboctahedron]", "Cu3": "8 Pd at 2.61 Å and 4 Cu at 2.89 Å [distorted cuboctahedron]", "Bi": "8 Pd at 2.81 Å and 4 Cu at 2.89 Å [cuboctahedron]"}, "lowest_mixture_of_other_formulas": [{"formula": "PdCu3", "space_group": "P4/mmm", "share_of_atoms": 0.409, "formation_energy_eV_per_atom": -0.102, "structure_is_from": "the Materials Project"}, {"formula": "Pd5Bi2", "space_group": "C2/m", "share_of_atoms": 0.318, "formation_energy_eV_per_atom": -0.256, "structure_is_from": "the Materials Project"}, {"formula": "Pd5Cu2Bi", "space_group": "I4/mmm", "share_of_atoms": 0.273, "formation_energy_eV_per_atom": -0.189, "structure_is_by_analogy": true}], "energy_above_that_mixture_meV_per_atom": 35}, "notes_on_the_results": {"notes": ["No lower state came from starting with parallel spins."]}, "run_times": {"relaxation_and_ground_state": ["The learned potential PET-MAD, first guess at the structure, which DFT may not use (8 atoms): 12 s on 4 vCPUs (AMD EPYC).", "r²SCAN single point, 5 runs (8 atoms): from 8 s (294 k-points, light settings) to 16 s (720 k-points) on 4 vCPUs (AMD EPYC), summing to 60 s.", "r²SCAN relaxation (8 atoms, 300 k-points, 6 steps): 19 s on 4 vCPUs (AMD EPYC).", "r²SCAN single point with band energies (8 atoms, 384 k-points, bands at 175 k-points): 20 s on 4 vCPUs (AMD EPYC).", "r²SCAN single point with density of states (8 atoms, 144 k-points, 1,152-point k-mesh for the density of states): 18 s on 4 vCPUs (AMD EPYC).", "r²SCAN+SOC single point with density of states (8 atoms, 144 k-points, 1,152-point k-mesh for the density of states): 18 s on 16 vCPUs (AMD EPYC).", "Together these used 13 vCPU-minutes."]}}